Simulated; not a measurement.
{"formula": "MgZn7O8", "space_group": "Cm", "property": "Bader charges", "method": {"name": "r²SCAN, with Bader's analysis of the density", "program": "our DFT code", "known_error": "In our tests on over 100 crystals, our DFT code's and VASP's mean charges of an element differed by 0.01 e in the median, and by about 0.3 e at most, in perchlorates, where our DFT code's match a calculation with all the electrons."}, "notes": ["Sites are numbered by element in the order of the structure's list, and are given only where an element's atoms differ by 0.05 e or more.", "A Bader charge is not an oxidation state: in a salt it's usually smaller, and in an alloy it also counts how the atoms share the space.", "Our own script averages the atoms' charges, and gives any maximum of the density on a bond between two like atoms of a non-metal or metalloid to those atoms.", "The remaining notes are on the crystal's structure and ground state.", "The gap of an oxide of Zn, Cd, In or tetravalent Sn in r²SCAN is often half the real one."], "values": {"mean_charges_e": {"Mg": 1.74, "Zn": 1.28, "O": -1.34}, "charges_of_unlike_sites_e": {"O1": -1.38, "O2": -1.29, "O3": -1.29, "O4": -1.39, "O5": -1.39, "O6": -1.29}, "mean_basin_volumes_Å3": {"Mg": 5.0, "Zn": 10.6, "O": 13.7}}, "structure": {"cell": {"a": 10.398, "b": 6.478, "c": 7.649, "beta": 132.82}, "sites": [["Mg", "2a", 0, 0, 0], ["Zn", "2a", 0.0854, 0, 0.6678], ["Zn", "2a", 0.5023, 0, 0.0019], ["Zn", "2a", 0.5832, 0, 0.6656], ["Zn", "4b", 0.2499, 0.2514, 0.4994], ["Zn", "4b", 0.3349, 0.2482, 0.167], ["O", "2a", 0.1894, 0, 0.9999], ["O", "2a", 0.2754, 0, 0.6672], ["O", "2a", 0.6926, 0, 0.0006], ["O", "2a", 0.775, 0, 0.6682], ["O", "4b", 0.0245, 0.2493, 0.166], ["O", "4b", 0.441, 0.2505, 0.5001]], "relaxed_in": "r²SCAN", "starting_structure": "an ordered model of a disordered alloy, made by putting other elements into a structure from the Materials Project or the Crystallography Open Database and relaxing it with the learned potential PET-OMat"}, "ground_state": {"method": "r²SCAN", "program": "our DFT code", "energy_above_hull_meV_per_atom": 12, "magnetic_order": "none"}, "run_times": {"this_property": ["Our DFT code, r²SCAN single point with Bader charges (16 atoms, 192 k-points): 32 s on 4 vCPUs (AMD EPYC)."]}}